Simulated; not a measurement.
{"series": "The resistance of grain boundaries in RhAl (CsCl type): the misorientation of the (111) twin, on other planes through [1-10]", "what_changes": "the plane's inclination to (111). A member keeps its usual name, which may be another description of the same boundary.", "about": "These values are gathered from the members' own records, and the series may have further members that aren't given here. A pair of members is compared in the methods that have both. The methods disagree on it if two put it in opposite orders, each by more than any stated margin, and it's otherwise too close to tell if one is within that margin. Signs are counted likewise. A percentage is null where the mean size is within the margin. Agreement between methods doesn't show that they're right.", "quantities": [{"quantity": "the specific resistance at 300 K, in fΩ m²", "methods_and_checks": ["Landauer transmission from plane-wave DFT, in r²SCAN, PBEsol and LAK (the meta-GGA of Lebeda, Aschebrock and Kümmel), across one flat, ordered boundary that r²SCAN relaxed from potentials' proposals. The resistance leaves out the perfect crystals' ballistic one. We found no usable measurement of the resistance of a boundary or fault in such a compound. On elemental metals' clean boundaries this method missed its lab check, as in earlier studies, since real polycrystals resisted up to several times as much."], "members": [{"member": "Σ3 (111)[1-10] symmetric tilt boundary, at 0°", "note": "In r²SCAN, PBEsol and LAK: a crystal's potential in the slab strays from its bulk's by over 0.15 eV somewhere, so the slab may be too short.", "r²SCAN": 1.15, "PBEsol": 1.11, "LAK": 1.22}, {"member": "Σ3 (552)/(112)[1-10] asymmetric tilt boundary, at 19.5°", "r²SCAN": 2.73, "PBEsol": 2.58, "LAK": 2.99}, {"member": "Σ3 (441)/(225)[1-10] asymmetric tilt boundary, at 25.2°", "note": "In the transmission's longer slab r²SCAN leaves a force of 0.12 eV/Å on a relaxed atom.", "r²SCAN": 4.01, "PBEsol": 3.81, "LAK": 4.31}, {"member": "Σ3 (110)/(114)[1-10] asymmetric tilt boundary, at 35.3°", "r²SCAN": 4.26, "PBEsol": 4.13, "LAK": 4.46}, {"member": "Σ3 (55-1)/(117)[1-10] asymmetric tilt boundary, at 43.3°", "r²SCAN": 4.07, "PBEsol": 3.94, "LAK": 4.26}, {"member": "Σ3 (22-1)/(001)[1-10] asymmetric tilt boundary, at 54.7°", "r²SCAN": 3.84, "PBEsol": 3.68, "LAK": 4.1}, {"member": "Σ3 (11-1)/(-1-15)[1-10] asymmetric tilt boundary, at 70.5°", "note": "In r²SCAN, PBEsol and LAK: a crystal's potential in the slab strays from its bulk's by over 0.15 eV somewhere, so the slab may be too short.", "r²SCAN": 3.97, "PBEsol": 3.81, "LAK": 4.28}, {"member": "Σ3 (44-5)/(-2-27)[1-10] asymmetric tilt boundary, at 76.7°", "note": "In r²SCAN, PBEsol and LAK: a crystal's potential in the slab strays from its bulk's by over 0.15 eV somewhere, so the slab may be too short.", "r²SCAN": 4.25, "PBEsol": 4.1, "LAK": 4.5}, {"member": "Σ3 (112)[1-10] symmetric tilt boundary, at 90°", "r²SCAN": 1.87, "PBEsol": 1.86, "LAK": 1.91}], "agreement": {"margin": 0.02, "all methods": {"on_each_member's_sign": {"agree": 9, "disagree": 0}, "on_each_pair's_order": {"agree": 32, "disagree": 2, "too_close_to_tell": 2}}, "PBEsol against r²SCAN": {"on_each_member's_sign": {"agree": 9, "disagree": 0}, "on_each_pair's_order": {"agree": 34, "disagree": 0, "too_close_to_tell": 2}, "mean_difference": -0.126, "mean_absolute_difference_as_percent_of_the_mean_size": 3.7, "mean_absolute_difference_in_changes_between_members_as_percent_of_their_mean_size": 5.3}, "LAK against r²SCAN": {"on_each_member's_sign": {"agree": 9, "disagree": 0}, "on_each_pair's_order": {"agree": 33, "disagree": 1, "too_close_to_tell": 2}, "mean_difference": 0.209, "mean_absolute_difference_as_percent_of_the_mean_size": 6.2, "mean_absolute_difference_in_changes_between_members_as_percent_of_their_mean_size": 8.8}}}]}